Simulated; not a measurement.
{"formula": "Tl3PbZn2F9", "space_group": "P-3m1", "property": "Bader charges", "method": {"name": "r²SCAN, with Bader's analysis of the density", "program": "our DFT code", "known_error": "In our tests on over 100 crystals, our DFT code's and VASP's mean charges of an element differed by 0.01 e in the median, and by about 0.3 e at most, in perchlorates, where our DFT code's match a calculation with all the electrons."}, "notes": ["A Bader charge is not an oxidation state: in a salt it's usually smaller, and in an alloy it also counts how the atoms share the space.", "Our own script averages the atoms' charges, and gives any maximum of the density on a bond between two like atoms of a non-metal or metalloid to those atoms.", "The values leave out spin–orbit coupling.", "The remaining notes are on the crystal's structure and ground state.", "Without spin–orbit coupling, the gap in r²SCAN of a halide of Tl or Pb is typically about 10% too narrow.", "With spin–orbit coupling a gap in r²SCAN is usually too narrow, so it needn't be nearer the real one than the gap without."], "values": {"mean_charges_e": {"Tl": 0.88, "Pb": 1.59, "Zn": 1.51, "F": -0.8}, "mean_basin_volumes_Å3": {"Tl": 27.3, "Pb": 20.6, "Zn": 8.5, "F": 13.9}}, "structure": {"cell": {"a": 6, "c": 7.836}, "sites": [["Tl", "1a", 0, 0, 0], ["Tl", "2d", "1/3", "2/3", 0.2877], ["Pb", "1b", 0, 0, 0.5], ["Zn", "2d", "1/3", "2/3", 0.8476], ["F", "3e", 0.5, 0, 0], ["F", "6i", 0.175, 0.825, 0.7045]], "relaxed_in": "r²SCAN", "starting_structure": "a calculated one from the Alexandria database"}, "ground_state": {"method": "r²SCAN", "program": "our DFT code", "energy_above_hull_meV_per_atom": 26, "magnetic_order": "none"}, "run_times": {"this_property": ["Our DFT code, r²SCAN single point with Bader charges (15 atoms, 240 k-points): 23 s on 4 vCPUs (Intel Xeon)."]}}